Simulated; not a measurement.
{"material": "amorphous Ta₁O₂.₁₄N₀.₂₄ on Ga₂AsSb", "family": "amorphous insulators on silicon, germanium and other cubic channels", "design": {"channel": "Ga2AsSb", "host": "Ta", "guest": null, "share": 0.3, "nitrogen": 0.1}, "what": "one periodic stack of amorphous Ta₁O₂.₁₄N₀.₂₄ and Ga₂AsSb(001), with two interfaces", "formula": "Ga48Ta41As20N11O98Sb20", "method": "A stack is periodic, with two abrupt interfaces on Ga₂AsSb(001), and has no native oxide, interlayer, hydrogen or fixed charge. Both of the channel's faces end in Ga. The insulator has just enough extra anions to take the electrons of the faces' cut bonds. The channel is an unstrained, ordered cell of eight atoms, and not a random alloy. The insulator was melted and quenched between the faces by the learned potential PET-MAD, with every mass set to 25 u, under restraints that keep the channel whole, its back bonds free of anions, the anions apart and the film unpolarised. Then r²SCAN relaxed it for up to about eight steps at one k-point, with the channel's inner planes held, and lined up the two sides by the potentials at their atoms. The insulator's edges are medians over 6 cells of the glass alone, which PET-MAD quenched and r²SCAN relaxed. They are from PBE0 with 1/ε∞ of exact exchange, in one snapshot of PET-MAD's zero-point and 300 K vibrations. The channel's edges are HSE06's at r²SCAN's lattice, with the valence edge raised as spin–orbit coupling raises r²SCAN's. The code is our DFT code, but for the channel's lattice and spin–orbit shift and the glass's ε∞, which are VASP's.", "check_against_measurements": {"summary": "This method failed its check, against internal photoemission from one group on 12 channels and photoemission from seven groups on silicon. Between channels, a change in the insulator's conduction edge over the channel's valence edge was 0.68 eV off (root mean square), where 0.5 was allowed and predicting no change gives 0.70. A change of insulator was 0.69 eV off for electrons, against 0.64, and 0.87 for holes, against 0.92. Without silica, both were about twice as far off as predicting no change. Against internal photoemission, the conduction edges of insulators other than silica lay 0.5 eV too low on silicon, on average, and 0.5 eV too high on germanium. Barriers for holes were 0.7 eV too high on average, and Al₂O₃'s and HfO₂'s on silicon 0.9 to 2.3 eV too high. Nine of the alloy channels weren't compared, SiGe among them. The channel's gap, which the barrier for electrons subtracts, is unchecked, as are the density, the permittivity and the bonds.", "properties": {}}, "caveats": ["The potential feels no long-range field, and it sets where the ions near the interface end up, and so the interface's dipole. Melting eight pairs again in r²SCAN moved their mean barriers by up to 0.7 eV, and the standard errors leave that out.", "A stack has a gap if r²SCAN gives it over 0.3 eV at its one k-point. The others are averaged in, and the mean is unsound if they are the majority.", "By our own rule, a cell is partly crystallised if its cations' strongest Bragg peak is over half a perfect crystal's. Glassy ones have 0.15 to 0.4 of it, and some lie between.", "The hybrid's gaps of these glasses can miss those of real films by about 2 eV either way. Silica's is 9.9 eV against a measured 8.9 (Afanas'ev and Stesmans, 2000)."], "this_stack": {"electron_barrier_ev": 0.853, "hole_barrier_ev": 3.525, "r2scan_gap_at_one_k_point_ev": 0.985}, "mean_of_all_stacks": {"electron_barrier_ev": 1.394, "hole_barrier_ev": 2.983, "percent_with_a_gap": 100.0}, "partly_crystallised": false, "strongest_bragg_peak_of_the_cations": 0.281, "mean_atom_of_the_channel_faces": {"bonds_to_insulator_anions": 2.0, "bonds_to_insulator_cations": 0.062, "bonds_along_the_face": 0.0, "share_with_under_four_bonds": 0.0}, "largest_force_left_ev_angstrom": 0.182, "quench_ps": 13.8, "structure_from_learned_potential": {"lattice_angstrom": [[11.814, 0.0, 0.0], [0.0, 11.814, 0.0], [0.0, 0.0, 34.418]], "sites_fractional": [["Ga", 0.0386, 0.0333, 0.4329], ["Ga", 0.224, 0.2462, 0.4269], ["Ga", 0.9823, 0.4799, 0.4286], ["Ga", 0.2377, 0.7661, 0.4175], ["Ga", 0.4579, 0.9468, 0.4229], ["Ga", 0.734, 0.2843, 0.4372], ["Ga", 0.5412, 0.5414, 0.4249], ["Ga", 0.7218, 0.7519, 0.4297], ["As", 0.1184, 0.3783, 0.3849], ["Sb", 0.3774, 0.1296, 0.3881], ["As", 0.1181, 0.8939, 0.3823], ["Sb", 0.3739, 0.6248, 0.3828], ["As", 0.632, 0.3893, 0.386], ["Sb", 0.8657, 0.1306, 0.3951], ["As", 0.6177, 0.8729, 0.3839], ["Sb", 0.8761, 0.6374, 0.3896], ["Ga", 0.9998, 0.243, 0.346], ["Ga", 0.2452, 0.0086, 0.3424], ["Ga", 0.0108, 0.7549, 0.3435], ["Ga", 0.2383, 0.4983, 0.3427], ["Ga", 0.5129, 0.2537, 0.3449], ["Ga", 0.7448, 0.0062, 0.346], ["Ga", 0.5077, 0.7474, 0.3411], ["Ga", 0.7493, 0.5087, 0.3435], ["As", 0.125, 0.125, 0.3003], ["Sb", 0.375, 0.375, 0.3003], ["As", 0.125, 0.625, 0.3003], ["Sb", 0.375, 0.875, 0.3003], ["As", 0.625, 0.125, 0.3003], ["Sb", 0.875, 0.375, 0.3003], ["As", 0.625, 0.625, 0.3003], ["Sb", 0.875, 0.875, 0.3003], ["Ga", 0.0087, 0.0, 0.2574], ["Ga", 0.2413, 0.25, 0.2574], ["Ga", 0.0087, 0.5, 0.2574], ["Ga", 0.2413, 0.75, 0.2574], ["Ga", 0.5087, 0.0, 0.2574], ["Ga", 0.7413, 0.25, 0.2574], ["Ga", 0.5087, 0.5, 0.2574], ["Ga", 0.7413, 0.75, 0.2574], ["As", 0.125, 0.375, 0.2145], ["Sb", 0.375, 0.125, 0.2145], ["As", 0.125, 0.875, 0.2145], ["Sb", 0.375, 0.625, 0.2145], ["As", 0.625, 0.375, 0.2145], ["Sb", 0.875, 0.125, 0.2145], ["As", 0.625, 0.875, 0.2145], ["Sb", 0.875, 0.625, 0.2145], ["Ga", 0.0087, 0.25, 0.1716], ["Ga", 0.2413, 0.0, 0.1716], ["Ga", 0.0087, 0.75, 0.1716], ["Ga", 0.2413, 0.5, 0.1716], ["Ga", 0.5087, 0.25, 0.1716], ["Ga", 0.7413, 0.0, 0.1716], ["Ga", 0.5087, 0.75, 0.1716], ["Ga", 0.7413, 0.5, 0.1716], ["As", 0.125, 0.125, 0.1287], ["Sb", 0.375, 0.375, 0.1287], ["As", 0.125, 0.625, 0.1287], ["Sb", 0.375, 0.875, 0.1287], ["As", 0.625, 0.125, 0.1287], ["Sb", 0.875, 0.375, 0.1287], ["As", 0.625, 0.625, 0.1287], ["Sb", 0.875, 0.875, 0.1287], ["Ga", 0.0078, 0.0063, 0.0846], ["Ga", 0.2502, 0.2337, 0.0866], ["Ga", 0.0132, 0.5008, 0.0871], ["Ga", 0.2352, 0.7513, 0.0873], ["Ga", 0.5084, 0.0038, 0.0822], ["Ga", 0.7404, 0.2461, 0.0853], ["Ga", 0.5142, 0.5004, 0.0879], ["Ga", 0.7392, 0.7469, 0.0853], ["As", 0.1275, 0.3599, 0.0503], ["Sb", 0.3775, 0.1292, 0.0349], ["As", 0.1314, 0.8813, 0.0452], ["Sb", 0.3767, 0.6254, 0.0486], ["As", 0.6223, 0.3781, 0.0441], ["Sb", 0.8712, 0.1272, 0.0396], ["As", 0.6153, 0.8604, 0.0417], ["Sb", 0.8906, 0.6366, 0.0448], ["Ga", 0.9876, 0.2896, 0.0029], ["Ga", 0.2648, 0.9631, 0.9954], ["Ga", 0.9906, 0.7993, 0.001], ["Ga", 0.2656, 0.4686, 0.0137], ["Ga", 0.48, 0.3007, 0.9959], ["Ga", 0.7606, 0.9573, 0.0049], ["Ga", 0.4622, 0.759, 0.9965], ["Ga", 0.7715, 0.4841, 0.011], ["Ta", 0.1128, 0.6387, 0.4987], ["Ta", 0.8784, 0.9142, 0.7323], ["Ta", 0.0179, 0.8971, 0.5285], ["Ta", 0.8509, 0.8972, 0.8299], ["O", 0.0677, 0.2574, 0.9584], ["O", 0.8821, 0.3666, 0.4508], ["O", 0.0824, 0.4982, 0.6285], ["O", 0.6649, 0.0674, 0.5358], ["Ta", 0.3522, 0.4314, 0.4979], ["Ta", 0.2625, 0.0236, 0.5708], ["Ta", 0.0301, 0.3039, 0.7492], ["O", 0.0793, 0.1516, 0.7321], ["O", 0.4365, 0.7973, 0.8281], ["O", 0.8033, 0.5579, 0.8853], ["O", 0.916, 0.0767, 0.9297], ["O", 0.8211, 0.7756, 0.7187], ["O", 0.6657, 0.5738, 0.535], ["O", 0.7385, 0.8095, 0.4791], ["Ta", 0.3315, 0.2575, 0.7598], ["O", 0.2843, 0.3193, 0.4697], ["O", 0.9784, 0.2433, 0.7953], ["O", 0.8912, 0.3042, 0.7232], ["O", 0.1957, 0.3398, 0.7599], ["O", 0.1079, 0.0582, 0.802], ["N", 0.9926, 0.6412, 0.6954], ["N", 0.8772, 0.2002, 0.5116], ["Ta", 0.4626, 0.4006, 0.6707], ["Ta", 0.0802, 0.6823, 0.8216], ["O", 0.1164, 0.2872, 0.6086], ["Ta", 0.834, 0.4597, 0.9293], ["Ta", 0.0433, 0.6449, 0.6091], ["Ta", 0.024, 0.3581, 0.6495], ["O", 0.6138, 0.3724, 0.6708], ["Ta", 0.4721, 0.6365, 0.8281], ["Ta", 0.109, 0.4217, 0.8792], ["O", 0.1177, 0.667, 0.7703], ["N", 0.8864, 0.9648, 0.5514], ["Ta", 0.3045, 0.171, 0.8648], ["O", 0.2492, 0.5708, 0.9251], ["O", 0.0855, 0.6133, 0.56], ["O", 0.1499, 0.1175, 0.5447], ["Ta", 0.4141, 0.5304, 0.9275], ["O", 0.0502, 0.7411, 0.9543], ["O", 0.1967, 0.7786, 0.8449], ["Ta", 0.7756, 0.6079, 0.835], ["Ta", 0.1553, 0.0206, 0.7492], ["O", 0.6148, 0.65, 0.8464], ["O", 0.6242, 0.312, 0.8437], ["O", 0.6836, 0.352, 0.7469], ["O", 0.4687, 0.5614, 0.6871], ["O", 0.8163, 0.9664, 0.7799], ["O", 0.0158, 0.5113, 0.4821], ["O", 0.1787, 0.9478, 0.6946], ["Ta", 0.0267, 0.1499, 0.8381], ["O", 0.9347, 0.6156, 0.8244], ["N", 0.3477, 0.8494, 0.4445], ["O", 0.141, 0.9154, 0.5647], ["Ta", 0.7578, 0.366, 0.6984], ["O", 0.9043, 0.0568, 0.8494], ["O", 0.3803, 0.3225, 0.7092], ["O", 0.8923, 0.606, 0.6261], ["O", 0.7735, 0.7658, 0.8164], ["O", 0.3623, 0.9673, 0.5361], ["O", 0.1362, 0.6813, 0.4475], ["O", 0.2963, 0.2337, 0.8161], ["Ta", 0.5628, 0.1074, 0.4965], ["O", 0.9891, 0.8277, 0.8301], ["O", 0.7288, 0.4919, 0.804], ["O", 0.4545, 0.4862, 0.4635], ["O", 0.4176, 0.6641, 0.7686], ["O", 0.3665, 0.8613, 0.978], ["O", 0.1597, 0.743, 0.6366], ["N", 0.1663, 0.0245, 0.9603], ["Ta", 0.2454, 0.8566, 0.6592], ["O", 0.6794, 0.1364, 0.8919], ["O", 0.7399, 0.542, 0.9611], ["O", 0.854, 0.1907, 0.5968], ["O", 0.0358, 0.9635, 0.4815], ["O", 0.9589, 0.7911, 0.5954], ["O", 0.4846, 0.2775, 0.7772], ["Ta", 0.6472, 0.719, 0.5127], ["O", 0.8813, 0.3923, 0.9831], ["O", 0.0128, 0.3119, 0.8614], ["O", 0.6944, 1.0, 0.9573], ["O", 0.2444, 0.5808, 0.7125], ["O", 0.8685, 0.0092, 0.6906], ["O", 0.2987, 0.9551, 0.6218], ["Ta", 0.3786, 0.6536, 0.7176], ["O", 0.6361, 0.1622, 0.4538], ["N", 0.3319, 0.0162, 0.8536], ["O", 0.3999, 0.5905, 0.8726], ["O", 0.8732, 0.3906, 0.6529], ["Ta", 0.083, 0.5566, 0.7272], ["N", 0.6221, 0.2959, 0.5715], ["O", 0.7523, 0.3394, 0.9121], ["O", 0.4972, 0.9767, 0.4765], ["O", 0.2969, 0.1117, 0.745], ["O", 0.2389, 0.3443, 0.8888], ["O", 0.4444, 0.2159, 0.8878], ["O", 0.3255, 0.1702, 0.5834], ["O", 0.1274, 0.148, 0.4477], ["O", 0.5641, 0.2531, 0.9547], ["O", 0.1363, 0.5505, 0.9967], ["Ta", 0.4608, 0.2983, 0.5717], ["O", 0.0724, 0.3394, 0.5286], ["O", 0.8318, 0.4236, 0.5405], ["Ta", 0.9253, 0.3519, 0.5055], ["Ta", 0.1088, 0.5982, 0.9478], ["Ta", 0.663, 0.4108, 0.534], ["Ta", 0.0756, 0.1171, 0.9332], ["O", 0.2342, 0.762, 0.5122], ["Ta", 0.1767, 0.2672, 0.5605], ["Ta", 0.3679, 0.8368, 0.4994], ["O", 0.9944, 0.7495, 0.512], ["O", 0.2459, 0.5428, 0.5039], ["Ta", 0.3045, 0.8849, 0.8257], ["O", 0.0283, 0.9074, 0.7457], ["O", 0.4768, 0.6465, 0.9545], ["Ta", 0.7728, 0.0295, 0.9133], ["O", 0.7692, 0.7763, 0.6436], ["O", 0.3642, 0.7919, 0.6891], ["N", 0.4195, 0.3628, 0.6217], ["O", 0.6334, 0.6378, 0.4533], ["N", 0.4933, 0.7501, 0.5139], ["O", 0.377, 0.4234, 0.9741], ["Ta", 0.8104, 0.8519, 0.5967], ["O", 0.5272, 0.4336, 0.9099], ["O", 0.7758, 0.9013, 0.8798], ["Ta", 0.8158, 0.1114, 0.5508], ["O", 0.487, 0.4275, 0.5358], ["N", 0.0117, 0.4908, 0.9207], ["O", 0.3009, 0.3612, 0.5498], ["O", 0.0888, 0.3999, 0.6978], ["O", 0.7442, 0.209, 0.675], ["O", 0.76, 0.5345, 0.6971], ["O", 0.7805, 0.9966, 0.6192], ["O", 0.1397, 0.5478, 0.8454], ["O", 0.4576, 0.2003, 0.52], ["O", 0.0031, 0.4667, 0.7623], ["Ta", 0.6024, 0.3748, 0.7957], ["Ta", 0.8482, 0.1263, 0.6487], ["N", 0.14, 0.1348, 0.8804], ["Ta", 0.8397, 0.6559, 0.6756], ["O", 0.2615, 0.9093, 0.774], ["O", 0.4976, 0.4925, 0.8029], ["O", 0.9887, 0.1932, 0.6587], ["Ta", 0.5899, 0.2772, 0.9017], ["O", 0.7087, 0.7946, 0.5599], ["O", 0.6776, 0.354, 0.4852], ["O", 0.874, 0.8784, 0.9833]]}, "structure_after_r2scan": {"lattice_angstrom": [[11.814, 0.0, 0.0], [0.0, 11.814, 0.0], [0.0, 0.0, 34.418]], "sites_fractional": [["Ga", 0.0444, 0.0166, 0.4334], ["Ga", 0.2171, 0.2402, 0.4271], ["Ga", 0.9774, 0.4723, 0.4267], ["Ga", 0.2512, 0.7696, 0.4195], ["Ga", 0.4616, 0.9626, 0.4281], ["Ga", 0.7528, 0.2706, 0.424], ["Ga", 0.5415, 0.5277, 0.4257], ["Ga", 0.7189, 0.747, 0.4281], ["As", 0.1167, 0.3753, 0.3844], ["Sb", 0.3767, 0.1329, 0.3885], ["As", 0.1265, 0.8886, 0.3824], ["Sb", 0.3779, 0.6217, 0.3854], ["As", 0.6361, 0.3904, 0.3825], ["Sb", 0.8769, 0.1141, 0.3915], ["As", 0.6123, 0.8748, 0.3858], ["Sb", 0.8771, 0.6368, 0.3897], ["Ga", 0.0024, 0.2411, 0.3443], ["Ga", 0.248, 0.0106, 0.3423], ["Ga", 0.0122, 0.754, 0.3434], ["Ga", 0.2393, 0.4993, 0.3434], ["Ga", 0.513, 0.2537, 0.3441], ["Ga", 0.7397, 0.001, 0.3451], ["Ga", 0.5066, 0.7467, 0.342], ["Ga", 0.7521, 0.5127, 0.3418], ["As", 0.125, 0.125, 0.3003], ["Sb", 0.375, 0.375, 0.3003], ["As", 0.125, 0.625, 0.3003], ["Sb", 0.375, 0.875, 0.3003], ["As", 0.625, 0.125, 0.3003], ["Sb", 0.875, 0.375, 0.3003], ["As", 0.625, 0.625, 0.3003], ["Sb", 0.875, 0.875, 0.3003], ["Ga", 0.0087, 0.0, 0.2574], ["Ga", 0.2413, 0.25, 0.2574], ["Ga", 0.0087, 0.5, 0.2574], ["Ga", 0.2413, 0.75, 0.2574], ["Ga", 0.5087, 0.0, 0.2574], ["Ga", 0.7413, 0.25, 0.2574], ["Ga", 0.5087, 0.5, 0.2574], ["Ga", 0.7413, 0.75, 0.2574], ["As", 0.125, 0.375, 0.2145], ["Sb", 0.375, 0.125, 0.2145], ["As", 0.125, 0.875, 0.2145], ["Sb", 0.375, 0.625, 0.2145], ["As", 0.625, 0.375, 0.2145], ["Sb", 0.875, 0.125, 0.2145], ["As", 0.625, 0.875, 0.2145], ["Sb", 0.875, 0.625, 0.2145], ["Ga", 0.0087, 0.25, 0.1716], ["Ga", 0.2413, 0.0, 0.1716], ["Ga", 0.0087, 0.75, 0.1716], ["Ga", 0.2413, 0.5, 0.1716], ["Ga", 0.5087, 0.25, 0.1716], ["Ga", 0.7413, 0.0, 0.1716], ["Ga", 0.5087, 0.75, 0.1716], ["Ga", 0.7413, 0.5, 0.1716], ["As", 0.125, 0.125, 0.1287], ["Sb", 0.375, 0.375, 0.1287], ["As", 0.125, 0.625, 0.1287], ["Sb", 0.375, 0.875, 0.1287], ["As", 0.625, 0.125, 0.1287], ["Sb", 0.875, 0.375, 0.1287], ["As", 0.625, 0.625, 0.1287], ["Sb", 0.875, 0.875, 0.1287], ["Ga", 0.0082, 0.0055, 0.0845], ["Ga", 0.2513, 0.2319, 0.0867], ["Ga", 0.0133, 0.501, 0.087], ["Ga", 0.2363, 0.7495, 0.087], ["Ga", 0.5103, 0.0018, 0.0824], ["Ga", 0.7421, 0.2431, 0.085], ["Ga", 0.5158, 0.499, 0.0878], ["Ga", 0.74, 0.7459, 0.0851], ["As", 0.1246, 0.356, 0.0502], ["Sb", 0.3758, 0.1238, 0.0345], ["As", 0.1294, 0.8775, 0.0442], ["Sb", 0.3769, 0.6212, 0.0475], ["As", 0.6207, 0.3737, 0.0433], ["Sb", 0.8703, 0.122, 0.0379], ["As", 0.6118, 0.855, 0.0409], ["Sb", 0.8908, 0.6339, 0.0429], ["Ga", 0.9873, 0.2848, 0.002], ["Ga", 0.262, 0.9599, 0.9951], ["Ga", 0.9895, 0.7965, 0.9987], ["Ga", 0.2648, 0.4621, 0.0142], ["Ga", 0.478, 0.2944, 0.9956], ["Ga", 0.7591, 0.9499, 0.0041], ["Ga", 0.4543, 0.7538, 0.9941], ["Ga", 0.7694, 0.4799, 0.0108], ["Ta", 0.1275, 0.6198, 0.4966], ["Ta", 0.8733, 0.9037, 0.7304], ["Ta", 0.0319, 0.8762, 0.5286], ["Ta", 0.8469, 0.8868, 0.8291], ["O", 0.0673, 0.2533, 0.957], ["O", 0.8664, 0.3663, 0.4501], ["O", 0.0862, 0.4816, 0.6259], ["O", 0.6739, 0.0913, 0.5306], ["Ta", 0.3635, 0.4036, 0.4978], ["Ta", 0.2765, 0.0266, 0.5718], ["Ta", 0.0231, 0.2921, 0.7479], ["O", 0.0775, 0.1427, 0.7309], ["O", 0.4389, 0.7928, 0.8296], ["O", 0.803, 0.5523, 0.8851], ["O", 0.9107, 0.0717, 0.9291], ["O", 0.8246, 0.7618, 0.7159], ["O", 0.6726, 0.5669, 0.5327], ["O", 0.7417, 0.8008, 0.4778], ["Ta", 0.324, 0.2492, 0.7591], ["O", 0.2647, 0.3083, 0.4725], ["O", 0.9742, 0.2339, 0.7945], ["O", 0.8846, 0.2912, 0.7217], ["O", 0.1888, 0.3332, 0.76], ["O", 0.103, 0.0494, 0.8002], ["N", 0.9966, 0.6271, 0.6931], ["N", 0.896, 0.1893, 0.5082], ["Ta", 0.4565, 0.3999, 0.6747], ["Ta", 0.0768, 0.6693, 0.8209], ["O", 0.1236, 0.266, 0.609], ["Ta", 0.8298, 0.4521, 0.9295], ["Ta", 0.0529, 0.6314, 0.6065], ["Ta", 0.0262, 0.344, 0.6477], ["O", 0.6049, 0.3591, 0.6704], ["Ta", 0.4677, 0.6307, 0.8278], ["Ta", 0.1092, 0.4126, 0.8807], ["O", 0.1141, 0.6546, 0.7693], ["N", 0.8937, 0.9483, 0.5468], ["Ta", 0.2999, 0.1615, 0.8646], ["O", 0.2371, 0.5502, 0.9207], ["O", 0.1009, 0.5969, 0.5583], ["O", 0.1779, 0.1231, 0.5405], ["Ta", 0.4051, 0.518, 0.926], ["O", 0.0524, 0.7379, 0.9523], ["O", 0.1945, 0.7657, 0.8434], ["Ta", 0.7716, 0.598, 0.8348], ["Ta", 0.1533, 0.0098, 0.7481], ["O", 0.6112, 0.6383, 0.8464], ["O", 0.6158, 0.3064, 0.8419], ["O", 0.6799, 0.3439, 0.7443], ["O", 0.475, 0.5546, 0.6952], ["O", 0.8103, 0.9509, 0.7783], ["O", 0.0222, 0.4963, 0.4793], ["O", 0.1757, 0.9401, 0.6932], ["Ta", 0.024, 0.1401, 0.8373], ["O", 0.9309, 0.6062, 0.8226], ["N", 0.3512, 0.8613, 0.4491], ["O", 0.1496, 0.924, 0.5649], ["Ta", 0.7531, 0.3546, 0.6951], ["O", 0.9017, 0.0475, 0.8474], ["O", 0.3682, 0.3099, 0.708], ["O", 0.9019, 0.5939, 0.6234], ["O", 0.7698, 0.7545, 0.8157], ["O", 0.3759, 0.9613, 0.5388], ["O", 0.1509, 0.6749, 0.4473], ["O", 0.2892, 0.2207, 0.8155], ["Ta", 0.5742, 0.1561, 0.4927], ["O", 0.9852, 0.8165, 0.8291], ["O", 0.7277, 0.4827, 0.8029], ["O", 0.4682, 0.4409, 0.4613], ["O", 0.3977, 0.6642, 0.7712], ["O", 0.3619, 0.8585, 0.9754], ["O", 0.1595, 0.7361, 0.6343], ["N", 0.1601, 0.0182, 0.9597], ["Ta", 0.245, 0.8506, 0.6577], ["O", 0.6772, 0.129, 0.8913], ["O", 0.736, 0.5363, 0.9604], ["O", 0.8583, 0.1769, 0.5929], ["O", 0.0519, 0.9476, 0.4824], ["O", 0.9684, 0.774, 0.5873], ["O", 0.4759, 0.2774, 0.7757], ["Ta", 0.6486, 0.7096, 0.5101], ["O", 0.8772, 0.3844, 0.982], ["O", 0.0146, 0.3041, 0.861], ["O", 0.6887, 0.9908, 0.9567], ["O", 0.2439, 0.5646, 0.7115], ["O", 0.8591, 0.0007, 0.689], ["O", 0.3058, 0.95, 0.6222], ["Ta", 0.3717, 0.6474, 0.7196], ["O", 0.6387, 0.1784, 0.4439], ["N", 0.3237, 0.0058, 0.8527], ["O", 0.3923, 0.5772, 0.8701], ["O", 0.8753, 0.3778, 0.6505], ["Ta", 0.0825, 0.5431, 0.7266], ["N", 0.6101, 0.3028, 0.5823], ["O", 0.7451, 0.3347, 0.9107], ["O", 0.5068, 0.0211, 0.4762], ["O", 0.2941, 0.1023, 0.744], ["O", 0.238, 0.3288, 0.8887], ["O", 0.4426, 0.2021, 0.8861], ["O", 0.3496, 0.168, 0.5859], ["O", 0.1088, 0.1488, 0.4446], ["O", 0.5592, 0.2459, 0.9534], ["O", 0.1393, 0.5468, 0.9955], ["Ta", 0.4511, 0.309, 0.5784], ["O", 0.0616, 0.346, 0.5324], ["O", 0.8293, 0.4069, 0.5414], ["Ta", 0.9211, 0.3467, 0.504], ["Ta", 0.1049, 0.5924, 0.9471], ["Ta", 0.6577, 0.4046, 0.5417], ["Ta", 0.0705, 0.1114, 0.9328], ["O", 0.2339, 0.7533, 0.5146], ["Ta", 0.1727, 0.2709, 0.5586], ["Ta", 0.3658, 0.832, 0.503], ["O", 0.0069, 0.7306, 0.5093], ["O", 0.2653, 0.5301, 0.4991], ["Ta", 0.3026, 0.8728, 0.8253], ["O", 0.0236, 0.9003, 0.7434], ["O", 0.4621, 0.6389, 0.9514], ["Ta", 0.7685, 0.0198, 0.9132], ["O", 0.7863, 0.766, 0.6399], ["O", 0.3585, 0.7803, 0.6881], ["N", 0.4053, 0.388, 0.625], ["O", 0.6319, 0.6299, 0.4527], ["N", 0.4949, 0.745, 0.5121], ["O", 0.3717, 0.4159, 0.9727], ["Ta", 0.8193, 0.8411, 0.5913], ["O", 0.5196, 0.4233, 0.9082], ["O", 0.773, 0.8929, 0.8788], ["Ta", 0.8276, 0.0996, 0.5459], ["O", 0.4873, 0.4352, 0.5413], ["N", 0.0065, 0.4831, 0.9208], ["O", 0.2955, 0.3669, 0.5528], ["O", 0.0861, 0.3854, 0.6964], ["O", 0.7416, 0.2005, 0.6702], ["O", 0.7594, 0.5216, 0.6919], ["O", 0.7862, 0.9831, 0.6149], ["O", 0.134, 0.5328, 0.8439], ["O", 0.4499, 0.2378, 0.5145], ["O", 0.9959, 0.4553, 0.7601], ["Ta", 0.5998, 0.3701, 0.7938], ["Ta", 0.8468, 0.114, 0.6454], ["N", 0.1348, 0.1216, 0.8794], ["Ta", 0.8446, 0.6441, 0.6725], ["O", 0.2582, 0.9002, 0.7735], ["O", 0.5007, 0.4933, 0.7983], ["O", 0.9866, 0.1779, 0.6568], ["Ta", 0.5866, 0.2687, 0.9008], ["O", 0.7102, 0.7853, 0.5582], ["O", 0.6603, 0.3155, 0.4988], ["O", 0.8713, 0.8727, 0.9803]]}, "definitions": "The barrier for holes is the channel's valence edge less the insulator's, and that for electrons is the insulator's conduction edge less the channel's. By our own rule, the glass's valence edge passes over one filled level for every 20 anions, which in oxides usually puts it 0.2 to 0.7 eV under the highest, and with nitrogen can put it further. Its conduction edge passes over up to as many empty levels that are spread over fewer than ten atoms.", "run_times": ["r²SCAN and HSE06 on the channel's crystal in our DFT code (8 atoms): 91 s on 16 vCPUs (AMD EPYC).", "melt, quench and vibrations of the glass with PET-MAD, 6 runs (98 atoms): 808 to 2,066 s each on 4 vCPUs (AMD EPYC, Intel Xeon).", "r²SCAN relaxation of the glass in our DFT code, 6 runs (98 atoms): 106 to 384 s each on 16 vCPUs (AMD EPYC).", "levels of the glass in our DFT code, once with HSE06 and twice with dielectric-dependent PBE0, 6 runs (98 atoms): 179 to 394 s each on 16 vCPUs (AMD EPYC).", "melt and quench of the insulator on the channel with PET-MAD, 10 runs (238 atoms): 737 to 4,923 s each on 16 vCPUs (AMD EPYC, Intel Xeon).", "r²SCAN relaxation of the stack in our DFT code, 10 runs (238 atoms): 312 to 1,064 s each on 16 vCPUs (AMD EPYC, Intel Xeon)."]}